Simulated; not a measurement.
{"formula": "LaZn5Al7", "space_group": "Imm2", "property": "relaxed structure and formation energy", "method": {"name": "r²SCAN", "program": "dft", "known_error": "On alloys and other crystals with few anions or none in our tests, it missed measured formation enthalpies by 0.05 eV per atom and volumes by 1.5% on average. Its competing phases and elements may have used any of our builds. Put on one zero, their energies agreed within 0.13 meV per atom in nine of ten, but about one magnetic run in fifty ended in another state."}, "notes": ["A learned potential took the relaxation's first steps, and DFT finished it. No distortion of lower symmetry was looked for, except any that an order of spins or orbitals brings, so the crystal may be unstable against one.", "The hull is built from a list of measured and predicted phases of these elements, in the same method. Most of those were relaxed by a learned potential and then loosely by DFT, which in a few left the potential's cell as it was.", "The states at the Fermi level are averaged over about 0.1 eV.", "A label such as Zn1 counts that element's sites, in the structure's order.", "The formation energy is relative to double hcp La, hcp Zn and fcc Al.", "Our list of phases has no other structure of this formula, so none was compared."], "values": {"formation_energy_eV_per_atom": -0.151, "energy_above_hull_meV_per_atom": 64, "cohesive_energy_eV_per_atom": 2.95, "band_gap_eV": 0.0, "states_at_fermi_level_per_eV_per_atom": 0.36, "unenhanced_sommerfeld_coefficient_mJ_per_K2_per_mol_of_atoms": 0.85, "density_g_per_cm3": 4.97, "volume_Å3_per_atom": 16.84, "magnetic_order": "none", "dimensions_of_bonding": 3, "is_polar": true, "nearest_neighbours_Å": {"Zn–Zn": 2.59, "Al–Al": 2.64, "Zn–Al": 2.66, "La–Al": 3.24}, "neighbours": {"La": "10 Al at 3.24 to 3.33 Å and 10 Zn (2 at 3.33 and 8 at 3.50 Å)", "Zn1": "4 Zn at 2.61 Å, 6 Al (2 at 2.88, 2 at 2.89 and 2 at 2.90 Å) and 2 La at 3.33 Å [distorted icosahedron]", "Zn2": "3 Zn (1 at 2.59, 1 at 2.60 and 1 at 2.61 Å), 7 Al (3 at 2.66, 1 at 2.78 and 3 at 2.82 Å) and 2 La at 3.50 Å [icosahedron]", "Al1": "9 Al at 2.65 to 3.20 Å, 4 Zn at 2.82 Å and 1 La at 3.27 Å", "Al2": "7 Al (1 at 2.65, 2 at 2.86 and 4 at 3.20 Å), 6 Zn (4 at 2.78 and 2 at 2.88 Å) and 1 La at 3.33 Å", "Al3": "4 Zn at 2.66 Å, 6 Al at 2.88 Å and 2 La at 3.29 Å [distorted icosahedron]", "Al4": "5 Zn (4 at 2.66 and 1 at 2.89 Å), 5 Al (1 at 2.86, 3 at 2.87 and 1 at 2.88 Å) and 2 La at 3.29 Å [distorted icosahedron]", "Al5": "8 Al at 2.64 to 3.20 Å, 5 Zn (4 at 2.82 and 1 at 2.90 Å) and 1 La at 3.24 Å"}, "lowest_mixture_of_other_formulas": [{"formula": "Al", "share_of_atoms": 0.427}, {"formula": "LaZn13", "space_group": "Fm-3c", "share_of_atoms": 0.294, "formation_energy_eV_per_atom": -0.249, "structure_is_from": "the Materials Project"}, {"formula": "LaZn2Al2", "space_group": "I4/mmm", "share_of_atoms": 0.28, "formation_energy_eV_per_atom": -0.507, "structure_is_from": "the Materials Project"}], "energy_above_that_mixture_meV_per_atom": 64}, "structure": {"cell": {"a": 5.19, "b": 9.125, "c": 9.245}, "sites": [["La", "2a", 0, 0, 0], ["Zn", "2b", 0, 0.5, 0.275], ["Zn", "8e", 0.2493, 0.253, 0.2473], ["Al", "2a", 0, 0, 0.3532], ["Al", "2a", 0, 0, 0.6402], ["Al", "2b", 0, 0.5, 0.7188], ["Al", "4d", 0, 0.2778, 0.4977], ["Al", "4d", 0, 0.3555, 0.996]], "relaxed_in": "r²SCAN", "before_relaxation": {"source": "a calculated one from the Alexandria database", "space_group": "Imm2", "cell": {"a": 5.272, "b": 9.266, "c": 9.259}, "sites": [["La", "2a", 0, 0, 0], ["Zn", "2b", 0, 0.5, 0.2803], ["Zn", "8e", 0.2495, 0.2525, 0.2474], ["Al", "2a", 0, 0, 0.3533], ["Al", "2a", 0, 0, 0.6407], ["Al", "2b", 0, 0.5, 0.7151], ["Al", "4d", 0, 0.2789, 0.4976], ["Al", "4d", 0, 0.3553, 0.9962]]}}, "notes_on_the_results": {"notes": ["No lower state came from starting with parallel spins."]}, "run_times": {"relaxation_and_ground_state": ["The learned potential PET-MAD, first guess at the structure, which DFT may not use (13 atoms): 9 s on 4 vCPUs (AMD EPYC).", "r²SCAN single point, 4 runs (13 atoms): from 15 s (45 k-points, spin-polarised) to 26 s (160 k-points, spin-polarised, light settings) on 4 vCPUs (AMD EPYC), summing to 79 s.", "r²SCAN single point (13 atoms, 500 k-points): 10 s on 16 vCPUs (AMD EPYC).", "r²SCAN relaxation, 2 runs (13 atoms): 15 s (160 k-points, 8 steps) and 21 s (500 k-points, 6 steps) on 16 vCPUs (AMD EPYC).", "r²SCAN single point with band energies (13 atoms, 256 k-points, bands at 228 k-points): 14 s on 16 vCPUs (AMD EPYC).", "Together these used 22 vCPU-minutes."]}}